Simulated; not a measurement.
{"formula": "TmCuS2", "space_group": "Pnma", "property": "effective masses", "method": {"name": "r²SCAN without spin–orbit coupling or phonons, as the bare bands' conductivity masses, averaged over each edge's carriers at 300 K", "program": "Our DFT code and BoltzTraP2 26.3.1", "known_error": "We have no test with 4f electrons in the core, and in our tests against HSE06 with spin–orbit coupling, r²SCAN's mean masses were 8% off for the electrons of 12 semiconductors and 13% off for the holes of nine, which were mostly too light."}, "notes": ["A carrier's mass is the harmonic mean over directions.", "The distance to the next band is the least at one k-point, among the states within 0.1 eV of the edge.", "Real 4f levels, which are left out, can lie within the gap, and then take the place of a band edge.", "Coordinates of k are in the reciprocal axes of the conventional cell.", "The remaining notes are on the crystal's structure and ground state.", "Tm is calculated as trivalent, with its 4f electrons held in the core, so their moment and levels are left out. Its PAW file is pslibrary's, regenerated with an added f projector that was set by agreement with VASP.", "Tm's empty 4f level may really lie below the conduction band, and narrow the gap.", "r²SCAN puts Cu's and Ag's filled d levels too high, so such a compound's gap is typically 0.6 to 1.1 eV too narrow, and can close."], "structure": {"cell": {"a": 13.209, "b": 3.896, "c": 6.201}, "sites": [["Tm", "4c", 0.1341, 0.25, -0.0004], ["Cu", "4c", 0.455, 0.25, 0.1201], ["S", "4c", 0.2948, 0.25, 0.2607], ["S", "4c", 0.4601, 0.25, 0.7425]], "relaxed_in": "r²SCAN", "starting_structure": "a measured one from the Crystallography Open Database"}, "values": {"electron_mass_mₑ": 0.76, "electron_masses_by_direction_mₑ": {"along b": 0.31, "along c": 2.4, "along a": 2.8}, "electron_density_of_states_mass_mₑ": 1.8, "effective_density_of_conduction_states_at_300_K_per_cm3": 6.2e+19, "conduction_bottom_at": "near k = (0, 0, 0.3)", "distance_to_the_next_conduction_band_eV": 0.0, "hole_mass_mₑ": 1.2, "hole_masses_by_direction_mₑ": {"along b": 0.75, "along c": 1.3, "along a": 2.0}, "hole_density_of_states_mass_mₑ": 1.1, "effective_density_of_valence_states_at_300_K_per_cm3": 3e+19, "valence_top_at": "Γ", "distance_to_the_next_valence_band_eV": 0.01}, "ground_state": {"method": "r²SCAN", "program": "our DFT code", "energy_above_hull_meV_per_atom": 0, "magnetic_order_without_4f_moments": "none"}, "run_times": {"this_property": ["Our DFT code, r²SCAN single point with band energies, 6 runs (16 atoms, 30 k-points): from 10 s (bands at 42 k-points) to 35 s (bands at 320 k-points) on 16 vCPUs (AMD EPYC), summing to 2.2 min.", "Our DFT code, r²SCAN single point with band energies (16 atoms, 30 k-points, bands at 1 k-point): 12 s on 4 vCPUs (AMD EPYC).", "BoltzTraP2, band interpolation and Boltzmann transport (16 atoms, 8 bands, 719 irreducible k-points): 13 s on 4 vCPUs (AMD EPYC).", "Together these used 36 vCPU-minutes."]}}